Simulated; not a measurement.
{"formula": "Ba6P3N", "space_group": "R-3", "property": "refractive index and optical absorption", "method": {"name": "r²SCAN+rVV10 by independent particles, moved to HSE06's gap, without excitons, local fields, phonons or spin–orbit coupling", "program": "dft", "known_error": "In our tests on 54 crystals with direct gaps over 1.2 eV, it missed the refractive index measured below the gap by 3% on average, while Abbe numbers were about a quarter too high, and absorption near the edge was often only half the measured."}, "notes": ["The onsets share the error of HSE06's gap. In our tests on 150 semiconductors to which it gave 1 to 4 eV, HSE06 missed the measured gap by 0.3 eV on average, and was up to about 1 eV too narrow in ionic ones."], "caution": "Some of these results are doubtful; see the notes after them.", "structure": {"cell": {"a": 13.417, "c": 13.968}, "sites": [["Ba", "18f", 0.0356, 0.1983, 0.3981], ["Ba", "18f", 0.0354, 0.1927, 0.902], ["P", "18f", 0.0531, 0.2714, 0.1773], ["N", "3a", 0, 0, 0], ["N", "3b", 0, 0, 0.5]], "relaxed_in": "r²SCAN+rVV10", "starting_structure": "a calculated one from the Alexandria database"}, "values": {"refractive_index_at_long_wavelengths": 2.63, "electronic_permittivity": 6.92, "refractive_index_at_589_nm": 3.03, "refractive_index_at_589_nm_by_polarisation": {"across c": 3.06, "along c": 2.97}, "birefringence_at_long_wavelengths": 0.052, "birefringence_at_589_nm": 0.081, "abbe_number": null, "onset_of_direct_absorption_at_1_per_μm_eV": 1.72, "onset_above_band_gap_eV": 0.35, "onset_of_direct_absorption_at_10_per_μm_eV": 1.99, "direct_absorption_at_589_nm_per_μm": 8.2, "efficiency_of_an_ideal_solar_cell_0.5_μm_thick_by_direct_absorption_percent": 23.7}, "ground_state": {"method": "r²SCAN+rVV10", "program": "dft", "energy_above_hull_meV_per_atom": 70, "magnetic_order": "none"}, "notes_on_the_results": {"notes": ["Every transition is moved up by 0.48 eV, which makes the least direct gap 1.45 eV, as in HSE06. The band gap in HSE06 is 1.37 eV, and without phonons nothing is absorbed between the two.", "The transition across r²SCAN+rVV10's least direct gap, at Γ, is weak: its Kane energy 2|p|²/m is 0.02 eV, as a mean over polarisations (0.00 across c and 0.07 along c). The first transition at that point whose mean Kane energy is 1 eV or more lies 1.21 eV higher.", "The polarisations' onsets lie close together: their spread, from where one reaches 1 per μm to where all do, is 0.01 eV.", "Up to 8 eV, the mean ε₂, smoothed, has peaks of 9.2 at 3.3 eV and 5.9 at 5.4 eV.", "Light of 589 nm lies above the direct gap, so the index there is the real part of a complex one, which we haven't tested and which can change fast with the wavelength. The mean index rises by 0.2416 from 656 to 486 nm, for an Abbe number of 8.4, which doesn't count, since the crystal absorbs at or near those wavelengths.", "Sunlight (AM1.5G) offers 34.0 mA/cm² above the band gap of 1.37 eV, of which a film 500 nm thick on a mirror, with no reflection at its front, absorbs 24.1 by direct transitions. With only the radiative loss of a perfect absorber with that gap, a film's efficiency would be 23.7%.", "The remaining notes are on the crystal's structure and ground state.", "At its size, the gap in r²SCAN+rVV10 is typically 20 to 40% too narrow, by our tests, and can be under half the real one."]}, "run_times": {"this_property": ["HSE06 single point with band energies (20 atoms, 3×3×3 k-mesh, bands at 4 k-points): 34 s on 32 vCPUs (AMD EPYC).", "r²SCAN+rVV10 single point with independent-particle optics, 2 runs (20 atoms, 54 k-points): 31 s (1 k-point for the optics, 94 empty bands) and 16 min (183 empty bands) on 16 vCPUs (AMD EPYC).", "Together these used 4.6 vCPU-hours."]}}